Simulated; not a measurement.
{"material": "amorphous Ba₀.₆Ti₀.₄O₁.₂N₀.₁₃ on GaN", "family": "amorphous insulators on GaN and silicon carbide", "design": {"channel": "GaN", "host": "Ba", "guest": "Ti", "share": 0.4, "nitrogen": 0.1}, "what": "one periodic stack of amorphous Ba₀.₆Ti₀.₄O₁.₂N₀.₁₃ and GaN(0001), with two interfaces", "formula": "Ba26Ga120Ti17H18N126O60", "method": "Quenched from the melt with the learned potential PET-MAD, and partly relaxed in r²SCAN with the channel's inner planes held. The barriers use this stack's line-up, HSE06 edges for the channel, and dielectric-dependent PBE0 edges for the vibrating glass. The channel is two mirrored halves, whose backs are capped with hydrogen and face each other across a gap.", "check_against_measurements": {"summary": "Barriers for holes were compared with 18 photoemission values from three groups, mostly of simple oxides on GaN. A change of insulator within one group's values was 0.63 eV off, against 1.03 eV for predicting no change, but among the metal oxides alone it was hardly better than predicting no change. Barriers for electrons failed the same check (1.6 eV off, no better than no change), and oxynitrides, the interface's own dipole and the other properties are unchecked.", "properties": {"barrier for holes": {"bar": "missed, with an error in a change of 0.63 eV, where 0.5 was allowed and predicting no change gives 1.03", "least_change_taken_as_resolved": "0.65 eV"}}, "failed": {"barrier for electrons": "an error in a change of 1.63 eV, against a bar of 0.50 and 1.60 for predicting no change"}}, "known_limit": "Against 12 measured cases on GaN and SiC, ten of this method's conduction edges were within about 0.8 eV, as often high as low. MgO's was about 3 eV too low, and that of an oxide of Al and Ti 1.5 eV too high. So a change in the barrier for electrons between insulators was no better than predicting none.", "caveats": ["By our own rule, a cell is partly crystallised if its cations' strongest Bragg peak is over half a perfect crystal's. Glassy ones have 0.15 to 0.4 of it, and some lie between.", "The hybrid's gaps of these glasses can miss those of real films by about 2 eV either way. Silica's is 9.9 eV against a measured 8.9 (Afanas'ev and Stesmans, 2000), and MgO's barriers on GaN are 2.3 eV for holes and 0.1 for electrons, against a measured 1.2 and 2.8 (Supardan and colleagues, 2019)."], "quench_ps": 13.8, "partly_crystallised": false, "strongest_bragg_peak_of_the_cations": 0.194, "barriers_ev": {"electrons": 1.106, "holes": 0.622}, "r2scan_gap_at_one_k_point_ev": 1.918, "largest_force_left_ev_angstrom": 0.806, "structure_from_learned_potential": {"lattice_angstrom": [[9.567, 5.524, 0.0], [-9.567, 5.524, 0.0], [0.0, 0.0, 50.527]], "sites_fractional": [["Ga", 0.9968, 0.497, 0.5544], ["Ga", 0.1647, 0.8267, 0.553], ["Ga", 0.9968, 0.9967, 0.5534], ["Ga", 0.1671, 0.3302, 0.5552], ["Ga", 0.3353, 0.6677, 0.5528], ["Ga", 0.3306, 0.1611, 0.5554], ["Ga", 0.4978, 0.498, 0.5534], ["Ga", 0.663, 0.8289, 0.5579], ["Ga", 0.5017, 0.0015, 0.5557], ["Ga", 0.667, 0.3363, 0.5564], ["Ga", 0.831, 0.6677, 0.5575], ["Ga", 0.8335, 0.1658, 0.5554], ["N", 0.1646, 0.6623, 0.5414], ["N", 0.3335, 0.9968, 0.5426], ["N", 0.1661, 0.1648, 0.5425], ["N", 0.3309, 0.4975, 0.5417], ["N", 0.5026, 0.8359, 0.543], ["N", 0.4969, 0.328, 0.5431], ["N", 0.665, 0.667, 0.5423], ["N", 0.8287, 0.9961, 0.5435], ["N", 0.6675, 0.1688, 0.5428], ["N", 0.8323, 0.5014, 0.5432], ["N", 0.9981, 0.83, 0.5421], ["N", 0.9999, 0.3304, 0.5427], ["Ga", 0.1661, 0.6658, 0.5031], ["Ga", 0.334, 0.9999, 0.5038], ["Ga", 0.167, 0.1669, 0.5037], ["Ga", 0.3329, 0.4993, 0.5034], ["Ga", 0.5016, 0.8344, 0.5041], ["Ga", 0.5, 0.3323, 0.5041], ["Ga", 0.6673, 0.6677, 0.5041], ["Ga", 0.8317, 0.999, 0.5043], ["Ga", 0.6669, 0.1673, 0.5042], ["Ga", 0.8329, 0.5006, 0.5043], ["Ga", 0.9989, 0.832, 0.5037], ["Ga", 0.0, 0.3328, 0.5039], ["N", 0.0, 0.5, 0.4912], ["N", 0.1667, 0.8333, 0.4912], ["N", 0.0, 0.0, 0.4912], ["N", 0.1667, 0.3333, 0.4912], ["N", 0.3333, 0.6667, 0.4912], ["N", 0.3333, 0.1667, 0.4912], ["N", 0.5, 0.5, 0.4912], ["N", 0.6667, 0.8333, 0.4912], ["N", 0.5, 0.0, 0.4912], ["N", 0.6667, 0.3333, 0.4912], ["N", 0.8333, 0.6667, 0.4912], ["N", 0.8333, 0.1667, 0.4912], ["Ga", 0.0, 0.5, 0.4525], ["Ga", 0.1667, 0.8333, 0.4525], ["Ga", 0.0, 0.0, 0.4525], ["Ga", 0.1667, 0.3333, 0.4525], ["Ga", 0.3333, 0.6667, 0.4525], ["Ga", 0.3333, 0.1667, 0.4525], ["Ga", 0.5, 0.5, 0.4525], ["Ga", 0.6667, 0.8333, 0.4525], ["Ga", 0.5, 0.0, 0.4525], ["Ga", 0.6667, 0.3333, 0.4525], ["Ga", 0.8333, 0.6667, 0.4525], ["Ga", 0.8333, 0.1667, 0.4525], ["N", 0.1667, 0.6667, 0.4398], ["N", 0.3333, 1.0, 0.4398], ["N", 0.1667, 0.1667, 0.4398], ["N", 0.3333, 0.5, 0.4398], ["N", 0.5, 0.8333, 0.4398], ["N", 0.5, 0.3333, 0.4398], ["N", 0.6667, 0.6667, 0.4398], ["N", 0.8333, 1.0, 0.4398], ["N", 0.6667, 0.1667, 0.4398], ["N", 0.8333, 0.5, 0.4398], ["N", 0.0, 0.8333, 0.4398], ["N", 1.0, 0.3333, 0.4398], ["Ga", 0.1667, 0.6667, 0.4011], ["Ga", 0.3333, 1.0, 0.4011], ["Ga", 0.1667, 0.1667, 0.4011], ["Ga", 0.3333, 0.5, 0.4011], ["Ga", 0.5, 0.8333, 0.4011], ["Ga", 0.5, 0.3333, 0.4011], ["Ga", 0.6667, 0.6667, 0.4011], ["Ga", 0.8333, 1.0, 0.4011], ["Ga", 0.6667, 0.1667, 0.4011], ["Ga", 0.8333, 0.5, 0.4011], ["Ga", 0.0, 0.8333, 0.4011], ["Ga", 1.0, 0.3333, 0.4011], ["N", 0.0, 0.5, 0.3884], ["N", 0.1667, 0.8333, 0.3884], ["N", 0.0, 0.0, 0.3884], ["N", 0.1667, 0.3333, 0.3884], ["N", 0.3333, 0.6667, 0.3884], ["N", 0.3333, 0.1667, 0.3884], ["N", 0.5, 0.5, 0.3884], ["N", 0.6667, 0.8333, 0.3884], ["N", 0.5, 0.0, 0.3884], ["N", 0.6667, 0.3333, 0.3884], ["N", 0.8333, 0.6667, 0.3884], ["N", 0.8333, 0.1667, 0.3884], ["Ga", 0.0, 0.5, 0.3497], ["Ga", 0.1667, 0.8333, 0.3497], ["Ga", 0.0, 0.0, 0.3497], ["Ga", 0.1667, 0.3333, 0.3497], ["Ga", 0.3333, 0.6667, 0.3497], ["Ga", 0.3333, 0.1667, 0.3497], ["Ga", 0.5, 0.5, 0.3497], ["Ga", 0.6667, 0.8333, 0.3497], ["Ga", 0.5, 0.0, 0.3497], ["Ga", 0.6667, 0.3333, 0.3497], ["Ga", 0.8333, 0.6667, 0.3497], ["Ga", 0.8333, 0.1667, 0.3497], ["N", 0.1667, 0.6667, 0.337], ["N", 0.3333, 1.0, 0.337], ["N", 0.1667, 0.1667, 0.337], ["N", 0.3333, 0.5, 0.337], ["N", 0.5, 0.8333, 0.337], ["N", 0.5, 0.3333, 0.337], ["N", 0.6667, 0.6667, 0.337], ["N", 0.8333, 1.0, 0.337], ["N", 0.6667, 0.1667, 0.337], ["N", 0.8333, 0.5, 0.337], ["N", 0.0, 0.8333, 0.337], ["N", 1.0, 0.3333, 0.337], ["H", 0.3333, 1.0, 0.3168], ["H", 0.1667, 0.1667, 0.3168], ["H", 0.3333, 0.5, 0.3168], ["H", 0.5, 0.8333, 0.3168], ["H", 0.6667, 0.6667, 0.3168], ["H", 0.6667, 0.1667, 0.3168], ["H", 0.8333, 0.5, 0.3168], ["H", 0.0, 0.8333, 0.3168], ["H", 1.0, 0.3333, 0.3168], ["Ga", 0.9854, 0.4859, 0.9962], ["Ga", 0.1713, 0.8305, 0.0056], ["Ga", 0.0156, 0.0144, 0.0018], ["Ga", 0.1672, 0.3401, 0.9979], ["Ga", 0.3417, 0.6859, 0.9982], ["Ga", 0.3486, 0.1629, 0.9996], ["Ga", 0.497, 0.5063, 0.9968], ["Ga", 0.6803, 0.8414, 0.9981], ["Ga", 0.5206, 0.006, 0.9995], ["Ga", 0.6672, 0.3413, 0.0063], ["Ga", 0.8383, 0.6711, 0.9985], ["Ga", 0.814, 0.1593, 0.0018], ["N", 0.1584, 0.6566, 0.0116], ["N", 0.3421, 0.9938, 0.0132], ["N", 0.1844, 0.1785, 0.012], ["N", 0.3326, 0.5104, 0.0111], ["N", 0.5145, 0.8388, 0.0128], ["N", 0.5003, 0.3412, 0.0126], ["N", 0.6702, 0.6687, 0.011], ["N", 0.8425, 0.0059, 0.013], ["N", 0.663, 0.1771, 0.0165], ["N", 0.8356, 0.5072, 0.0128], ["N", 0.006, 0.8388, 0.0126], ["N", 0.9923, 0.3259, 0.0118], ["Ga", 0.1656, 0.6628, 0.0511], ["Ga", 0.3358, 0.0006, 0.052], ["Ga", 0.1697, 0.1697, 0.0509], ["Ga", 0.3335, 0.5015, 0.05], ["Ga", 0.5019, 0.8334, 0.0511], ["Ga", 0.4987, 0.335, 0.0516], ["Ga", 0.6664, 0.6666, 0.0501], ["Ga", 0.8336, 0.9999, 0.0515], ["Ga", 0.6662, 0.1669, 0.0538], ["Ga", 0.8358, 0.5025, 0.0518], ["Ga", 0.9993, 0.8336, 0.0519], ["Ga", 0.9995, 0.3325, 0.0506], ["N", 0.0, 0.5, 0.0641], ["N", 0.1667, 0.8333, 0.0641], ["N", 0.0, 0.0, 0.0641], ["N", 0.1667, 0.3333, 0.0641], ["N", 0.3333, 0.6667, 0.0641], ["N", 0.3333, 0.1667, 0.0641], ["N", 0.5, 0.5, 0.0641], ["N", 0.6667, 0.8333, 0.0641], ["N", 0.5, 0.0, 0.0641], ["N", 0.6667, 0.3333, 0.0641], ["N", 0.8333, 0.6667, 0.0641], ["N", 0.8333, 0.1667, 0.0641], ["Ga", 0.0, 0.5, 0.1028], ["Ga", 0.1667, 0.8333, 0.1028], ["Ga", 0.0, 0.0, 0.1028], ["Ga", 0.1667, 0.3333, 0.1028], ["Ga", 0.3333, 0.6667, 0.1028], ["Ga", 0.3333, 0.1667, 0.1028], ["Ga", 0.5, 0.5, 0.1028], ["Ga", 0.6667, 0.8333, 0.1028], ["Ga", 0.5, 0.0, 0.1028], ["Ga", 0.6667, 0.3333, 0.1028], ["Ga", 0.8333, 0.6667, 0.1028], ["Ga", 0.8333, 0.1667, 0.1028], ["N", 0.1667, 0.6667, 0.1155], ["N", 0.3333, 1.0, 0.1155], ["N", 0.1667, 0.1667, 0.1155], ["N", 0.3333, 0.5, 0.1155], ["N", 0.5, 0.8333, 0.1155], ["N", 0.5, 0.3333, 0.1155], ["N", 0.6667, 0.6667, 0.1155], ["N", 0.8333, 1.0, 0.1155], ["N", 0.6667, 0.1667, 0.1155], ["N", 0.8333, 0.5, 0.1155], ["N", 0.0, 0.8333, 0.1155], ["N", 1.0, 0.3333, 0.1155], ["Ga", 0.1667, 0.6667, 0.1542], ["Ga", 0.3333, 1.0, 0.1542], ["Ga", 0.1667, 0.1667, 0.1542], ["Ga", 0.3333, 0.5, 0.1542], ["Ga", 0.5, 0.8333, 0.1542], ["Ga", 0.5, 0.3333, 0.1542], ["Ga", 0.6667, 0.6667, 0.1542], ["Ga", 0.8333, 1.0, 0.1542], ["Ga", 0.6667, 0.1667, 0.1542], ["Ga", 0.8333, 0.5, 0.1542], ["Ga", 0.0, 0.8333, 0.1542], ["Ga", 1.0, 0.3333, 0.1542], ["N", 0.0, 0.5, 0.1669], ["N", 0.1667, 0.8333, 0.1669], ["N", 0.0, 0.0, 0.1669], ["N", 0.1667, 0.3333, 0.1669], ["N", 0.3333, 0.6667, 0.1669], ["N", 0.3333, 0.1667, 0.1669], ["N", 0.5, 0.5, 0.1669], ["N", 0.6667, 0.8333, 0.1669], ["N", 0.5, 0.0, 0.1669], ["N", 0.6667, 0.3333, 0.1669], ["N", 0.8333, 0.6667, 0.1669], ["N", 0.8333, 0.1667, 0.1669], ["Ga", 0.0, 0.5, 0.2056], ["Ga", 0.1667, 0.8333, 0.2056], ["Ga", 0.0, 0.0, 0.2056], ["Ga", 0.1667, 0.3333, 0.2056], ["Ga", 0.3333, 0.6667, 0.2056], ["Ga", 0.3333, 0.1667, 0.2056], ["Ga", 0.5, 0.5, 0.2056], ["Ga", 0.6667, 0.8333, 0.2056], ["Ga", 0.5, 0.0, 0.2056], ["Ga", 0.6667, 0.3333, 0.2056], ["Ga", 0.8333, 0.6667, 0.2056], ["Ga", 0.8333, 0.1667, 0.2056], ["N", 0.1667, 0.6667, 0.2183], ["N", 0.3333, 1.0, 0.2183], ["N", 0.1667, 0.1667, 0.2183], ["N", 0.3333, 0.5, 0.2183], ["N", 0.5, 0.8333, 0.2183], ["N", 0.5, 0.3333, 0.2183], ["N", 0.6667, 0.6667, 0.2183], ["N", 0.8333, 1.0, 0.2183], ["N", 0.6667, 0.1667, 0.2183], ["N", 0.8333, 0.5, 0.2183], ["N", 0.0, 0.8333, 0.2183], ["N", 1.0, 0.3333, 0.2183], ["H", 0.3333, 1.0, 0.2385], ["H", 0.1667, 0.1667, 0.2385], ["H", 0.3333, 0.5, 0.2385], ["H", 0.5, 0.8333, 0.2385], ["H", 0.6667, 0.6667, 0.2385], ["H", 0.6667, 0.1667, 0.2385], ["H", 0.8333, 0.5, 0.2385], ["H", 0.0, 0.8333, 0.2385], ["H", 1.0, 0.3333, 0.2385], ["O", 0.4456, 0.2442, 0.8461], ["O", 0.8446, 0.1356, 0.7671], ["Ba", 0.838, 0.9842, 0.6273], ["O", 0.7522, 0.2367, 0.9189], ["Ti", 0.6055, 0.2407, 0.7568], ["O", 0.7411, 0.5655, 0.8221], ["O", 0.6827, 0.4429, 0.9201], ["O", 0.3252, 0.6666, 0.5893], ["O", 0.1907, 0.9949, 0.6981], ["O", 0.8971, 0.8975, 0.9158], ["O", 0.1476, 0.2679, 0.8243], ["Ba", 0.9444, 0.6152, 0.6273], ["O", 0.2408, 0.7065, 0.8074], ["N", 0.9284, 0.4386, 0.9608], ["Ba", 0.2754, 0.8533, 0.7658], ["Ti", 0.0451, 0.4451, 0.8784], ["O", 0.4968, 0.4962, 0.5896], ["Ti", 0.422, 0.3982, 0.7433], ["O", 0.6746, 0.3301, 0.5932], ["Ba", 0.3744, 0.5927, 0.7872], ["O", 0.1926, 0.5431, 0.6361], ["O", 0.1584, 0.8239, 0.5903], ["Ba", 0.9182, 0.9533, 0.7865], ["N", 0.7633, 0.3858, 0.7758], ["O", 0.903, 0.9581, 0.7256], ["O", 0.2994, 0.1251, 0.5924], ["Ba", 0.9327, 0.3778, 0.7321], ["O", 0.7323, 0.8898, 0.6736], ["O", 0.7018, 0.6482, 0.7161], ["Ba", 0.3067, 0.2588, 0.94], ["O", 0.3775, 0.1146, 0.6551], ["Ba", 0.978, 0.3273, 0.6584], ["Ba", 0.3238, 0.4033, 0.8608], ["Ba", 0.9762, 0.3309, 0.8061], ["Ti", 0.6701, 0.9987, 0.7577], ["O", 0.8337, 0.7, 0.7671], ["Ti", 0.6773, 0.6747, 0.8404], ["Ba", 0.9718, 0.77, 0.7178], ["O", 0.8946, 0.1751, 0.6984], ["Ti", 0.1424, 0.9667, 0.6033], ["O", 0.4203, 0.3756, 0.7076], ["Ba", 0.0399, 0.7426, 0.8248], ["Ti", 0.6769, 0.1777, 0.6061], ["O", 0.4355, 0.236, 0.7543], ["Ba", 0.4789, 0.6446, 0.6881], ["O", 0.0448, 0.0264, 0.9649], ["O", 0.2557, 0.3421, 0.7586], ["O", 0.1678, 0.4651, 0.6966], ["Ba", 0.0079, 0.0367, 0.8721], ["O", 0.0066, 0.9921, 0.5903], ["O", 0.9411, 0.4234, 0.849], ["O", 0.197, 0.9586, 0.851], ["Ti", 0.3454, 0.0969, 0.8684], ["Ba", 0.3877, 0.8022, 0.8498], ["Ba", 0.6373, 0.6334, 0.9244], ["O", 0.7019, 0.1729, 0.6406], ["O", 0.1424, 0.1673, 0.6589], ["Ba", 0.5074, 0.0397, 0.9344], ["O", 0.2715, 0.1725, 0.8909], ["O", 0.1507, 0.3413, 0.9618], ["O", 0.4513, 0.0297, 0.8822], ["Ti", 0.6456, 0.6401, 0.6068], ["O", 0.0966, 0.902, 0.6378], ["O", 0.1316, 0.9311, 0.7884], ["Ba", 0.3692, 0.8396, 0.6276], ["O", 0.7416, 0.855, 0.9626], ["Ti", 0.9035, 0.8685, 0.9502], ["O", 0.8236, 0.1617, 0.5923], ["Ba", 0.186, 0.566, 0.9385], ["O", 0.5203, 0.0207, 0.5926], ["O", 0.8307, 0.8482, 0.8381], ["O", 0.3479, 0.7701, 0.966], ["Ti", 0.1552, 0.6237, 0.6942], ["Ba", 0.3022, 0.1821, 0.8011], ["Ti", 0.198, 0.0408, 0.6638], ["O", 0.3226, 0.773, 0.6794], ["O", 0.4047, 0.1416, 0.9664], ["Ba", 0.4586, 0.0302, 0.6983], ["O", 0.6159, 0.575, 0.6415], ["Ba", 0.6653, 0.4395, 0.6856], ["O", 0.1408, 0.6697, 0.7291], ["Ti", 0.18, 0.5068, 0.6022], ["O", 0.0539, 0.2939, 0.8901], ["O", 0.1807, 0.3471, 0.5924], ["Ti", 0.825, 0.4151, 0.9298], ["Ti", 0.7337, 0.5305, 0.785], ["O", 0.4789, 0.497, 0.9612], ["O", 0.6509, 0.8271, 0.7699], ["O", 0.6293, 0.952, 0.7217], ["Ba", 0.3715, 0.3285, 0.6264], ["O", 0.6482, 0.8079, 0.5953], ["N", 0.9706, 0.5566, 0.6816], ["Ti", 0.7914, 0.9879, 0.7036], ["O", 0.8755, 0.6993, 0.962], ["O", 0.2287, 0.5799, 0.8754], ["Ba", 0.1381, 0.2069, 0.7126], ["O", 0.6757, 0.0657, 0.9736], ["Ti", 0.6526, 0.6772, 0.7488], ["Ba", 0.6941, 0.3823, 0.8681], ["O", 0.9713, 0.5073, 0.9044], ["N", 0.8106, 0.6703, 0.5942], ["O", 0.4655, 0.6043, 0.7387], ["N", 0.5464, 0.0545, 0.7675], ["O", 0.5104, 0.6602, 0.8312], ["N", 0.5708, 0.5076, 0.7702], ["Ba", 0.9129, 0.169, 0.94], ["O", 0.6353, 0.591, 0.872], ["O", 0.6665, 0.2669, 0.7225], ["O", 0.0175, 0.4971, 0.5911]]}, "structure_after_r2scan": {"lattice_angstrom": [[9.567, 5.524, 0.0], [-9.567, 5.524, 0.0], [0.0, 0.0, 50.527]], "sites_fractional": [["Ga", 0.9972, 0.4979, 0.5553], ["Ga", 0.1654, 0.8282, 0.5532], ["Ga", 0.9995, 0.9973, 0.5538], ["Ga", 0.167, 0.3307, 0.5541], ["Ga", 0.3353, 0.6676, 0.5531], ["Ga", 0.3345, 0.166, 0.5551], ["Ga", 0.4987, 0.4992, 0.5534], ["Ga", 0.6632, 0.8301, 0.5581], ["Ga", 0.4992, 0.9999, 0.5551], ["Ga", 0.668, 0.3359, 0.5566], ["Ga", 0.8307, 0.6677, 0.5583], ["Ga", 0.8343, 0.1658, 0.555], ["N", 0.1649, 0.6629, 0.5417], ["N", 0.333, 0.9987, 0.5423], ["N", 0.1675, 0.1655, 0.5421], ["N", 0.3319, 0.4988, 0.5414], ["N", 0.5024, 0.8351, 0.5428], ["N", 0.5002, 0.3312, 0.5428], ["N", 0.6661, 0.6685, 0.5426], ["N", 0.8307, 0.996, 0.5436], ["N", 0.6671, 0.1677, 0.5427], ["N", 0.8332, 0.5019, 0.5435], ["N", 0.9981, 0.8297, 0.5423], ["N", 0.9996, 0.332, 0.5425], ["Ga", 0.166, 0.6658, 0.5034], ["Ga", 0.3337, 0.0001, 0.5038], ["Ga", 0.1671, 0.1667, 0.5037], ["Ga", 0.3333, 0.4997, 0.5033], ["Ga", 0.5015, 0.8341, 0.5041], ["Ga", 0.5005, 0.3328, 0.5041], ["Ga", 0.6677, 0.668, 0.5044], ["Ga", 0.832, 0.9988, 0.5044], ["Ga", 0.6668, 0.1673, 0.5043], ["Ga", 0.8331, 0.5009, 0.5047], ["Ga", 0.9986, 0.8318, 0.504], ["Ga", 0.9998, 0.3333, 0.5039], ["N", 0.0, 0.5, 0.4912], ["N", 0.1667, 0.8333, 0.4912], ["N", 0.0, 0.0, 0.4912], ["N", 0.1667, 0.3333, 0.4912], ["N", 0.3333, 0.6667, 0.4912], ["N", 0.3333, 0.1667, 0.4912], ["N", 0.5, 0.5, 0.4912], ["N", 0.6667, 0.8333, 0.4912], ["N", 0.5, 0.0, 0.4912], ["N", 0.6667, 0.3333, 0.4912], ["N", 0.8333, 0.6667, 0.4912], ["N", 0.8333, 0.1667, 0.4912], ["Ga", 0.0, 0.5, 0.4525], ["Ga", 0.1667, 0.8333, 0.4525], ["Ga", 0.0, 0.0, 0.4525], ["Ga", 0.1667, 0.3333, 0.4525], ["Ga", 0.3333, 0.6667, 0.4525], ["Ga", 0.3333, 0.1667, 0.4525], ["Ga", 0.5, 0.5, 0.4525], ["Ga", 0.6667, 0.8333, 0.4525], ["Ga", 0.5, 0.0, 0.4525], ["Ga", 0.6667, 0.3333, 0.4525], ["Ga", 0.8333, 0.6667, 0.4525], ["Ga", 0.8333, 0.1667, 0.4525], ["N", 0.1667, 0.6667, 0.4398], ["N", 0.3333, 1.0, 0.4398], ["N", 0.1667, 0.1667, 0.4398], ["N", 0.3333, 0.5, 0.4398], ["N", 0.5, 0.8333, 0.4398], ["N", 0.5, 0.3333, 0.4398], ["N", 0.6667, 0.6667, 0.4398], ["N", 0.8333, 1.0, 0.4398], ["N", 0.6667, 0.1667, 0.4398], ["N", 0.8333, 0.5, 0.4398], ["N", 0.0, 0.8333, 0.4398], ["N", 1.0, 0.3333, 0.4398], ["Ga", 0.1667, 0.6667, 0.4011], ["Ga", 0.3333, 1.0, 0.4011], ["Ga", 0.1667, 0.1667, 0.4011], ["Ga", 0.3333, 0.5, 0.4011], ["Ga", 0.5, 0.8333, 0.4011], ["Ga", 0.5, 0.3333, 0.4011], ["Ga", 0.6667, 0.6667, 0.4011], ["Ga", 0.8333, 1.0, 0.4011], ["Ga", 0.6667, 0.1667, 0.4011], ["Ga", 0.8333, 0.5, 0.4011], ["Ga", 0.0, 0.8333, 0.4011], ["Ga", 1.0, 0.3333, 0.4011], ["N", 0.0, 0.5, 0.3884], ["N", 0.1667, 0.8333, 0.3884], ["N", 0.0, 0.0, 0.3884], ["N", 0.1667, 0.3333, 0.3884], ["N", 0.3333, 0.6667, 0.3884], ["N", 0.3333, 0.1667, 0.3884], ["N", 0.5, 0.5, 0.3884], ["N", 0.6667, 0.8333, 0.3884], ["N", 0.5, 0.0, 0.3884], ["N", 0.6667, 0.3333, 0.3884], ["N", 0.8333, 0.6667, 0.3884], ["N", 0.8333, 0.1667, 0.3884], ["Ga", 0.0, 0.5, 0.3497], ["Ga", 0.1667, 0.8333, 0.3497], ["Ga", 0.0, 0.0, 0.3497], ["Ga", 0.1667, 0.3333, 0.3497], ["Ga", 0.3333, 0.6667, 0.3497], ["Ga", 0.3333, 0.1667, 0.3497], ["Ga", 0.5, 0.5, 0.3497], ["Ga", 0.6667, 0.8333, 0.3497], ["Ga", 0.5, 0.0, 0.3497], ["Ga", 0.6667, 0.3333, 0.3497], ["Ga", 0.8333, 0.6667, 0.3497], ["Ga", 0.8333, 0.1667, 0.3497], ["N", 0.1667, 0.6667, 0.337], ["N", 0.3333, 1.0, 0.337], ["N", 0.1667, 0.1667, 0.337], ["N", 0.3333, 0.5, 0.337], ["N", 0.5, 0.8333, 0.337], ["N", 0.5, 0.3333, 0.337], ["N", 0.6667, 0.6667, 0.337], ["N", 0.8333, 1.0, 0.337], ["N", 0.6667, 0.1667, 0.337], ["N", 0.8333, 0.5, 0.337], ["N", 0.0, 0.8333, 0.337], ["N", 1.0, 0.3333, 0.337], ["H", 0.3333, 1.0, 0.3168], ["H", 0.1667, 0.1667, 0.3168], ["H", 0.3333, 0.5, 0.3168], ["H", 0.5, 0.8333, 0.3168], ["H", 0.6667, 0.6667, 0.3168], ["H", 0.6667, 0.1667, 0.3168], ["H", 0.8333, 0.5, 0.3168], ["H", 0.0, 0.8333, 0.3168], ["H", 1.0, 0.3333, 0.3168], ["Ga", 0.9774, 0.482, 0.9988], ["Ga", 0.1708, 0.8315, 0.0058], ["Ga", 0.0148, 0.0135, 0.0012], ["Ga", 0.1641, 0.3376, 0.9981], ["Ga", 0.3408, 0.6799, 0.9978], ["Ga", 0.3517, 0.1638, 0.9991], ["Ga", 0.4962, 0.5007, 0.997], ["Ga", 0.6766, 0.8411, 0.998], ["Ga", 0.5229, 0.007, 0.0013], ["Ga", 0.6882, 0.3456, 0.9992], ["Ga", 0.8372, 0.6711, 0.0002], ["Ga", 0.8147, 0.161, 0.0015], ["N", 0.1581, 0.6562, 0.0108], ["N", 0.3433, 0.994, 0.0133], ["N", 0.1847, 0.1773, 0.0115], ["N", 0.3313, 0.5061, 0.0113], ["N", 0.5095, 0.8346, 0.013], ["N", 0.512, 0.3395, 0.0106], ["N", 0.6675, 0.6682, 0.0112], ["N", 0.8419, 0.0055, 0.0125], ["N", 0.6668, 0.18, 0.0162], ["N", 0.8371, 0.5122, 0.0149], ["N", 0.0066, 0.8406, 0.0129], ["N", 0.9933, 0.3259, 0.0127], ["Ga", 0.1651, 0.6624, 0.0509], ["Ga", 0.336, 0.001, 0.052], ["Ga", 0.1701, 0.1697, 0.0506], ["Ga", 0.3332, 0.5008, 0.0501], ["Ga", 0.5013, 0.8325, 0.0513], ["Ga", 0.5029, 0.3354, 0.05], ["Ga", 0.6657, 0.6663, 0.0502], ["Ga", 0.8336, 0.0002, 0.0512], ["Ga", 0.6669, 0.169, 0.0533], ["Ga", 0.8332, 0.5009, 0.0523], ["Ga", 0.9991, 0.8337, 0.052], ["Ga", 0.9994, 0.3321, 0.051], ["N", 0.0, 0.5, 0.0641], ["N", 0.1667, 0.8333, 0.0641], ["N", 0.0, 0.0, 0.0641], ["N", 0.1667, 0.3333, 0.0641], ["N", 0.3333, 0.6667, 0.0641], ["N", 0.3333, 0.1667, 0.0641], ["N", 0.5, 0.5, 0.0641], ["N", 0.6667, 0.8333, 0.0641], ["N", 0.5, 0.0, 0.0641], ["N", 0.6667, 0.3333, 0.0641], ["N", 0.8333, 0.6667, 0.0641], ["N", 0.8333, 0.1667, 0.0641], ["Ga", 0.0, 0.5, 0.1028], ["Ga", 0.1667, 0.8333, 0.1028], ["Ga", 0.0, 0.0, 0.1028], ["Ga", 0.1667, 0.3333, 0.1028], ["Ga", 0.3333, 0.6667, 0.1028], ["Ga", 0.3333, 0.1667, 0.1028], ["Ga", 0.5, 0.5, 0.1028], ["Ga", 0.6667, 0.8333, 0.1028], ["Ga", 0.5, 0.0, 0.1028], ["Ga", 0.6667, 0.3333, 0.1028], ["Ga", 0.8333, 0.6667, 0.1028], ["Ga", 0.8333, 0.1667, 0.1028], ["N", 0.1667, 0.6667, 0.1155], ["N", 0.3333, 1.0, 0.1155], ["N", 0.1667, 0.1667, 0.1155], ["N", 0.3333, 0.5, 0.1155], ["N", 0.5, 0.8333, 0.1155], ["N", 0.5, 0.3333, 0.1155], ["N", 0.6667, 0.6667, 0.1155], ["N", 0.8333, 1.0, 0.1155], ["N", 0.6667, 0.1667, 0.1155], ["N", 0.8333, 0.5, 0.1155], ["N", 0.0, 0.8333, 0.1155], ["N", 1.0, 0.3333, 0.1155], ["Ga", 0.1667, 0.6667, 0.1542], ["Ga", 0.3333, 1.0, 0.1542], ["Ga", 0.1667, 0.1667, 0.1542], ["Ga", 0.3333, 0.5, 0.1542], ["Ga", 0.5, 0.8333, 0.1542], ["Ga", 0.5, 0.3333, 0.1542], ["Ga", 0.6667, 0.6667, 0.1542], ["Ga", 0.8333, 1.0, 0.1542], ["Ga", 0.6667, 0.1667, 0.1542], ["Ga", 0.8333, 0.5, 0.1542], ["Ga", 0.0, 0.8333, 0.1542], ["Ga", 1.0, 0.3333, 0.1542], ["N", 0.0, 0.5, 0.1669], ["N", 0.1667, 0.8333, 0.1669], ["N", 0.0, 0.0, 0.1669], ["N", 0.1667, 0.3333, 0.1669], ["N", 0.3333, 0.6667, 0.1669], ["N", 0.3333, 0.1667, 0.1669], ["N", 0.5, 0.5, 0.1669], ["N", 0.6667, 0.8333, 0.1669], ["N", 0.5, 0.0, 0.1669], ["N", 0.6667, 0.3333, 0.1669], ["N", 0.8333, 0.6667, 0.1669], ["N", 0.8333, 0.1667, 0.1669], ["Ga", 0.0, 0.5, 0.2056], ["Ga", 0.1667, 0.8333, 0.2056], ["Ga", 0.0, 0.0, 0.2056], ["Ga", 0.1667, 0.3333, 0.2056], ["Ga", 0.3333, 0.6667, 0.2056], ["Ga", 0.3333, 0.1667, 0.2056], ["Ga", 0.5, 0.5, 0.2056], ["Ga", 0.6667, 0.8333, 0.2056], ["Ga", 0.5, 0.0, 0.2056], ["Ga", 0.6667, 0.3333, 0.2056], ["Ga", 0.8333, 0.6667, 0.2056], ["Ga", 0.8333, 0.1667, 0.2056], ["N", 0.1667, 0.6667, 0.2183], ["N", 0.3333, 1.0, 0.2183], ["N", 0.1667, 0.1667, 0.2183], ["N", 0.3333, 0.5, 0.2183], ["N", 0.5, 0.8333, 0.2183], ["N", 0.5, 0.3333, 0.2183], ["N", 0.6667, 0.6667, 0.2183], ["N", 0.8333, 1.0, 0.2183], ["N", 0.6667, 0.1667, 0.2183], ["N", 0.8333, 0.5, 0.2183], ["N", 0.0, 0.8333, 0.2183], ["N", 1.0, 0.3333, 0.2183], ["H", 0.3333, 1.0, 0.2385], ["H", 0.1667, 0.1667, 0.2385], ["H", 0.3333, 0.5, 0.2385], ["H", 0.5, 0.8333, 0.2385], ["H", 0.6667, 0.6667, 0.2385], ["H", 0.6667, 0.1667, 0.2385], ["H", 0.8333, 0.5, 0.2385], ["H", 0.0, 0.8333, 0.2385], ["H", 1.0, 0.3333, 0.2385], ["O", 0.4078, 0.2091, 0.8481], ["O", 0.8093, 0.1366, 0.7636], ["Ba", 0.8543, 0.9971, 0.6271], ["O", 0.7052, 0.2006, 0.921], ["Ti", 0.5701, 0.2306, 0.7563], ["O", 0.691, 0.54, 0.8248], ["O", 0.6464, 0.4169, 0.9216], ["O", 0.3255, 0.6634, 0.5896], ["O", 0.1543, 0.9961, 0.6975], ["O", 0.8743, 0.8649, 0.9162], ["O", 0.1584, 0.3137, 0.8215], ["Ba", 0.9712, 0.6486, 0.6272], ["O", 0.1613, 0.6517, 0.8087], ["N", 0.8569, 0.3913, 0.9679], ["Ba", 0.2348, 0.8252, 0.7687], ["Ti", 0.0007, 0.4057, 0.8828], ["O", 0.497, 0.5007, 0.5894], ["Ti", 0.3829, 0.3859, 0.7444], ["O", 0.6733, 0.3233, 0.593], ["Ba", 0.3195, 0.5472, 0.7927], ["O", 0.208, 0.5197, 0.6365], ["O", 0.1667, 0.8332, 0.5902], ["Ba", 0.9071, 0.9664, 0.7762], ["N", 0.725, 0.3735, 0.7763], ["O", 0.8754, 0.9621, 0.7236], ["O", 0.3161, 0.1454, 0.5922], ["Ba", 0.8959, 0.3741, 0.7316], ["O", 0.7132, 0.8868, 0.6714], ["O", 0.6589, 0.6411, 0.7194], ["Ba", 0.2855, 0.2468, 0.9401], ["O", 0.3814, 0.1706, 0.6632], ["Ba", 0.9548, 0.3363, 0.6574], ["Ba", 0.2925, 0.3807, 0.864], ["Ba", 0.951, 0.3504, 0.8076], ["Ti", 0.6371, 0.9917, 0.7554], ["O", 0.7927, 0.6881, 0.7704], ["Ti", 0.6305, 0.6501, 0.8436], ["Ba", 0.9264, 0.7619, 0.7123], ["O", 0.8582, 0.1741, 0.6961], ["Ti", 0.165, 0.9837, 0.603], ["O", 0.3846, 0.3786, 0.7085], ["Ba", 0.9813, 0.738, 0.8226], ["Ti", 0.6702, 0.1661, 0.6046], ["O", 0.3995, 0.2223, 0.753], ["Ba", 0.4392, 0.6366, 0.6929], ["O", 0.0329, 0.0157, 0.9641], ["O", 0.2125, 0.3162, 0.7587], ["O", 0.1342, 0.4676, 0.6983], ["Ba", 0.9701, 0.0027, 0.8744], ["O", 0.0201, 0.9972, 0.5903], ["O", 0.8986, 0.3897, 0.8535], ["O", 0.1539, 0.9228, 0.8536], ["Ti", 0.3043, 0.0622, 0.8704], ["Ba", 0.3114, 0.7578, 0.8525], ["Ba", 0.6144, 0.6212, 0.9254], ["O", 0.6844, 0.14, 0.6386], ["O", 0.1149, 0.1716, 0.658], ["Ba", 0.4663, 0.997, 0.9362], ["O", 0.2328, 0.1416, 0.8924], ["O", 0.1253, 0.3291, 0.9624], ["O", 0.399, 0.9836, 0.8848], ["Ti", 0.6431, 0.6423, 0.6073], ["O", 0.1224, 0.9305, 0.6378], ["O", 0.1068, 0.9313, 0.7896], ["Ba", 0.4308, 0.8287, 0.6291], ["O", 0.7326, 0.8422, 0.9626], ["Ti", 0.8931, 0.8511, 0.9507], ["O", 0.8225, 0.1576, 0.5916], ["Ba", 0.1602, 0.547, 0.94], ["O", 0.512, 0.0098, 0.5918], ["O", 0.7891, 0.817, 0.8433], ["O", 0.342, 0.7464, 0.964], ["Ti", 0.1259, 0.628, 0.694], ["Ba", 0.2844, 0.1799, 0.8011], ["Ti", 0.1944, 0.0663, 0.6649], ["O", 0.2935, 0.7692, 0.6782], ["O", 0.3814, 0.127, 0.9651], ["Ba", 0.4082, 0.0129, 0.7032], ["O", 0.5966, 0.5775, 0.6417], ["Ba", 0.612, 0.4156, 0.6836], ["O", 0.1075, 0.6858, 0.7276], ["Ti", 0.1789, 0.5033, 0.6023], ["O", 0.0062, 0.251, 0.892], ["O", 0.1758, 0.3451, 0.5908], ["Ti", 0.7744, 0.3746, 0.9331], ["Ti", 0.6917, 0.5152, 0.7872], ["O", 0.4606, 0.4852, 0.9618], ["O", 0.6303, 0.8302, 0.7693], ["O", 0.594, 0.9381, 0.7193], ["Ba", 0.3529, 0.347, 0.627], ["O", 0.6467, 0.8116, 0.5956], ["N", 0.9476, 0.5611, 0.6791], ["Ti", 0.76, 0.9867, 0.7011], ["O", 0.8728, 0.6879, 0.9636], ["O", 0.1855, 0.5416, 0.8826], ["Ba", 0.1031, 0.2101, 0.7112], ["O", 0.6638, 0.0479, 0.9742], ["Ti", 0.6115, 0.6644, 0.7523], ["Ba", 0.6535, 0.3595, 0.8696], ["O", 0.9305, 0.465, 0.9101], ["N", 0.8088, 0.6693, 0.5951], ["O", 0.4209, 0.5893, 0.7434], ["N", 0.5055, 0.0382, 0.7648], ["O", 0.4665, 0.6434, 0.8351], ["N", 0.5268, 0.4866, 0.7731], ["Ba", 0.881, 0.1387, 0.9403], ["O", 0.5816, 0.5558, 0.8746], ["O", 0.6322, 0.2592, 0.7222], ["O", 0.0174, 0.5001, 0.5923]]}, "definitions": "The barrier for holes is the channel's valence edge less the insulator's, and that for electrons is the insulator's conduction edge less the channel's. By our own rule, the glass's valence edge passes over one filled level for every 20 anions, which in oxides usually puts it 0.2 to 0.7 eV under the highest, and with nitrogen can put it further. Its conduction edge passes over up to as many empty levels that are spread over fewer than ten atoms.", "run_times": ["r²SCAN and HSE06 on the channel's crystal (4 atoms): 11 s on 16 vCPUs (Intel Xeon).", "melt, quench and vibrations of the glass with PET-MAD, 6 runs (98 atoms): 744 to 1,005 s each on 4 vCPUs (Intel Xeon).", "r²SCAN relaxation of the glass in the DFT code, 6 runs (98 atoms): 299 to 1,301 s each on 16 vCPUs (AMD EPYC, Intel Xeon).", "levels of the glass in the DFT code, once with HSE06 and twice with dielectric-dependent PBE0, 6 runs (98 atoms): 352 to 414 s each on 16 vCPUs (AMD EPYC).", "melt and quench of the insulator on the channel with PET-MAD, 10 runs (277 atoms): 538 to 1,816 s each on 16 vCPUs (AMD EPYC, Intel Xeon).", "r²SCAN relaxation of the stack in the DFT code, 10 runs (367 atoms): 672 to 2,663 s each on 16 vCPUs (AMD EPYC, Intel Xeon)."]}